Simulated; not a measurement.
{"formula": "Sc6Rh5Au", "space_group": "Cmmm", "property": "relaxed structure and formation energy", "method": {"name": "r²SCAN", "program": "dft", "known_error": "On alloys and other crystals with few anions or none in our tests, it missed measured formation enthalpies by 0.05 eV per atom and volumes by 1.5% on average. Its competing phases and elements may have used any of our builds. Put on one zero, their energies agreed within 0.13 meV per atom in nine of ten, but about one magnetic run in fifty ended in another state."}, "notes": ["A learned potential took the relaxation's first steps, and DFT finished it. No distortion of lower symmetry was looked for, except any that an order of spins or orbitals brings, so the crystal may be unstable against one.", "The values with spin–orbit coupling rest on a further run, with no atom moved. All the others leave it out.", "The hull is built from a list of measured and predicted phases of these elements, in the same method. Most of those were relaxed by a learned potential and then loosely by DFT, which in a few left the potential's cell as it was.", "In our tests the cohesive energies of 22 transition metals missed by 0.4 eV per atom on average, and a compound carries its elements' errors in proportion.", "The states at the Fermi level are averaged over about 0.1 eV.", "A label such as Sc1 counts that element's sites, in the structure's order.", "The formation energy is relative to hcp Sc (ferromagnetic in r²SCAN, unlike the real metal; the moments lower that metal by about 40 meV per Sc atom), fcc Rh and fcc Au.", "Our list of phases has no other structure of this formula, so none was compared."], "values": {"formation_energy_eV_per_atom": -1.004, "energy_above_hull_meV_per_atom": 35, "cohesive_energy_eV_per_atom": 5.57, "band_gap_eV": 0.0, "states_at_fermi_level_per_eV_per_atom": 0.51, "unenhanced_sommerfeld_coefficient_mJ_per_K2_per_mol_of_atoms": 1.2, "density_g_per_cm3": 7.98, "volume_Å3_per_atom": 17.02, "magnetic_order": "none", "formation_energy_with_spin_orbit_eV_per_atom": -1.008, "band_gap_with_spin_orbit_eV": 0.0, "states_at_fermi_level_with_spin_orbit_per_eV_per_atom": 0.5, "dimensions_of_bonding": 3, "is_polar": false, "nearest_neighbours_Å": {"Sc–Rh": 2.77, "Sc–Au": 2.83}, "neighbours": {"Sc1": "6 Rh (4 at 2.78 and 2 at 2.84 Å), 2 Au at 2.83 Å and 6 Sc (1 at 3.13, 4 at 3.28 and 1 at 3.31 Å)", "Sc2": "7 Rh at 2.77 to 2.83 Å, 1 Au at 2.85 Å and 6 Sc at 3.19 to 3.28 Å", "Rh1": "8 Sc (4 at 2.78 and 4 at 2.83 Å), 2 Au at 3.22 Å and 4 Rh at 3.25 Å", "Rh2": "8 Sc (2 at 2.77, 2 at 2.78 and 4 at 2.80 Å) and 6 Rh (2 at 3.22, 2 at 3.25 and 2 at 3.26 Å)", "Rh3": "8 Sc (2 at 2.77, 4 at 2.81 and 2 at 2.84 Å), 4 Rh (2 at 3.22 and 2 at 3.24 Å) and 2 Au at 3.26 Å", "Au": "8 Sc (4 at 2.83 and 4 at 2.85 Å) and 6 Rh (2 at 3.22 and 4 at 3.26 Å)"}, "lowest_mixture_of_other_formulas": [{"formula": "ScRh", "space_group": "Pm-3m", "share_of_atoms": 0.833, "formation_energy_eV_per_atom": -1.075, "structure_is_from": "the Materials Project"}, {"formula": "ScAu", "space_group": "Cmcm", "share_of_atoms": 0.167, "formation_energy_eV_per_atom": -0.86, "structure_is_by_analogy": true}], "energy_above_that_mixture_meV_per_atom": 35}, "structure": {"cell": {"a": 4.598, "b": 13.789, "c": 6.443}, "sites": [["Sc", "4k", 0, 0, 0.2432], ["Sc", "8n", 0, 0.3303, 0.248], ["Rh", "2b", 0.5, 0, 0], ["Rh", "4i", 0, 0.1661, 0], ["Rh", "4j", 0, 0.1671, 0.5], ["Au", "2c", 0.5, 0, 0.5]], "relaxed_in": "r²SCAN", "before_relaxation": {"source": "a calculated one from the Alexandria database", "space_group": "Cmmm", "cell": {"a": 4.587, "b": 13.741, "c": 6.593}, "sites": [["Sc", "4k", 0, 0, 0.2427], ["Sc", "8n", 0, 0.3299, 0.2482], ["Rh", "2b", 0.5, 0, 0], ["Rh", "4i", 0, 0.1662, 0], ["Rh", "4j", 0, 0.1669, 0.5], ["Au", "2c", 0.5, 0, 0.5]]}}, "notes_on_the_results": {"notes": ["The ScAu in the mixture lies 5 meV per atom below a measured form, which is in space group Pm-3m (COD 1510291).", "No lower state came from starting with parallel or opposed spins."]}, "run_times": {"relaxation_and_ground_state": ["The learned potential PET-MAD, first guess at the structure, which DFT may not use (12 atoms): 10 s on 4 vCPUs (AMD EPYC).", "r²SCAN single point, 11 runs (12 atoms): from 12 s (160 k-points, light settings) to 46 s (160 k-points, spin-polarised, light settings) on 4 vCPUs (AMD EPYC), summing to 5.5 min.", "r²SCAN relaxation, 2 runs (12 atoms, 5 steps): 11 s (192 k-points) and 20 s (432 k-points) on 16 vCPUs (AMD EPYC).", "r²SCAN single point with band energies (12 atoms, 216 k-points, bands at 214 k-points): 12 s on 16 vCPUs (AMD EPYC).", "r²SCAN single point with density of states (12 atoms, 135 k-points, 1,080-point k-mesh for the density of states): 12 s on 16 vCPUs (AMD EPYC).", "r²SCAN+SOC single point with density of states (12 atoms, 135 k-points, 1,080-point k-mesh for the density of states): 50 s on 16 vCPUs (AMD EPYC).", "Together these used 51 vCPU-minutes."]}}